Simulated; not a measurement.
{"formula": "Y2RhIn8", "space_group": "P4/mmm", "property": "electric field gradients and quadrupole couplings", "method": {"name": "r²SCAN", "program": "dft", "known_error": "In our tests on 74 crystals, 83 quadrupole couplings of various elements lay typically 10% from the measured ones, and within 25% four times in five, though small ones can be far off."}, "notes": ["The gradients are for atoms at rest. Vzz is the tensor's principal value of largest size. A coupling is the size of eQVzz/h, for the isotope's tabulated quadrupole moment Q (Stone, IAEA, INDC(NDS)-0833, 2021). A site's number counts its element's sites in the structure's order.", "Spin–orbit coupling is left out, which can move the gradients at and beside In. In our tests it moved some heavy elements' by next to nothing, and Bi's in Bi₂Se₃ by over half."], "caution": "Some of these results are doubtful; see the notes after them.", "structure": {"cell": {"a": 4.616, "c": 12.095}, "sites": [["Y", "2g", 0, 0, 0.3093], ["Rh", "1a", 0, 0, 0], ["In", "2e", 0, 0.5, 0.5], ["In", "2h", 0.5, 0.5, 0.307], ["In", "4i", 0, 0.5, 0.1225]], "relaxed_in": "r²SCAN", "starting_structure": "a calculated one, made by putting other elements into a structure from the Materials Project or the Crystallography Open Database and relaxing it with the learned potential PET-OMat"}, "values": {"sites": {"Y": {"Vzz_1e21_V_per_m2": -0.31, "asymmetry": 0.0}, "Rh": {"Vzz_1e21_V_per_m2": null}, "In1": {"Vzz_1e21_V_per_m2": 12.7, "asymmetry": 0.19, "Vzz_axis": "at right angles to c", "isotope": "115In", "quadrupole_coupling_size_MHz": 237, "highest_NQR_line_MHz": 39.4}, "In2": {"Vzz_1e21_V_per_m2": 9.63, "asymmetry": 0.0, "Vzz_axis": "along c", "isotope": "115In", "quadrupole_coupling_size_MHz": 180, "highest_NQR_line_MHz": 30.0}, "In3": {"Vzz_1e21_V_per_m2": 19.4, "asymmetry": 0.47, "Vzz_axis": "at right angles to c", "isotope": "115In", "quadrupole_coupling_size_MHz": 363, "highest_NQR_line_MHz": 59.4}}}, "ground_state": {"method": "r²SCAN", "program": "dft", "energy_above_hull_meV_per_atom": 0, "magnetic_order": "none"}, "notes_on_the_results": {"notes": ["In 10²¹ V/m², Vzz comes out as +0.31 (asymmetry 0.00) at Rh. That isn't given as a value, since it changes much with the k-points.", "At In1, a coarser mesh of k-points changes the gradient by 8%.", "By Löwdin's projections, In1's p orbital along the axis of Vzz holds 0.55 electrons, and the two across it 0.73 each on average; In2's p orbital along the axis of Vzz holds 0.60 electrons, and the two across it 0.74 each on average; In3's p orbital along the axis of Vzz holds 0.52 electrons, and the two across it 0.74 each on average. These counts move charge from anions to cations, so they compare only between sites with like neighbours, and to about 0.03 electron. In our tests such counts followed large changes of a gradient, but not always those of about 10%.", "At Y, a coarser mesh of k-points may change the gradient by up to a quarter, or by 0.04 × 10²¹ V/m² where it is small."]}, "run_times": {"this_property": ["r²SCAN single point with electric field gradients (11 atoms, 726 k-points): 10 s on 16 vCPUs (AMD EPYC).", "r²SCAN single point with electric field gradients (11 atoms, 324 k-points): 24 s on 4 vCPUs (AMD EPYC).", "r²SCAN single point (11 atoms, 324 k-points): 25 s on 4 vCPUs (AMD EPYC).", "Together these used 5.9 vCPU-minutes."]}}